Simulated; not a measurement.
{"formula": "NiRh2Sn4", "space_group": "C2/m", "property": "Bader charges", "method": {"name": "r²SCAN, with Bader's analysis of the density", "program": "our DFT code", "known_error": "In our tests on over 100 crystals, our DFT code's and VASP's mean charges of an element differed by 0.01 e in the median, and by about 0.3 e at most, in perchlorates, where our DFT code's match a calculation with all the electrons."}, "notes": ["Sites are numbered by element in the order of the structure's list, and are given only where an element's atoms differ by 0.05 e or more.", "A Bader charge is not an oxidation state: in a salt it's usually smaller, and in an alloy it also counts how the atoms share the space.", "Our own script averages the atoms' charges, and gives any maximum of the density on a bond between two like atoms of a non-metal or metalloid to those atoms.", "Electrons between the atoms, as in an electride, count as an atom's unless the density has a maximum there.", "The values leave out spin–orbit coupling."], "values": {"mean_charges_e": {"Ni": -0.34, "Rh": -0.77, "Sn": 0.47}, "charges_of_unlike_sites_e": {"Sn1": 0.42, "Sn2": 0.52}, "mean_basin_volumes_Å3": {"Ni": 14.7, "Rh": 19.3, "Sn": 20.6}}, "structure": {"cell": {"a": 13.196, "b": 3.591, "c": 6.486, "beta": 117.8}, "sites": [["Ni", "2a", 0, 0, 0], ["Rh", "4i", 0.2469, 0, 0.2927], ["Sn", "4i", 0.0982, 0, 0.4561], ["Sn", "4i", 0.3642, 0, 0.0422]], "relaxed_in": "r²SCAN", "starting_structure": "a calculated one from the Alexandria database"}, "ground_state": {"method": "r²SCAN", "program": "our DFT code", "energy_above_hull_meV_per_atom": 93, "magnetic_order": "none"}, "run_times": {"this_property": ["Our DFT code, r²SCAN single point with Bader charges (7 atoms, 768 k-points): 26 s on 16 vCPUs (Intel Xeon)."]}}